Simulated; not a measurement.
{"formula": "TlNiIO6", "space_group": "P312", "property": "magnetic ground state among collinear orders", "method": {"name": "r²SCAN", "program": "our DFT code", "known_error": "On oxides and halides that come out as metals without a U in our tests, it told rightly whether a magnet has a net moment or is an antiferromagnet in 25 of 44, and gave moments to 32 of 38 that have no magnetic order. Its competing phases and elements may have used any of our builds. Put on one zero, their energies agreed within 0.13 meV per atom in nine of ten, but about one magnetic run in fifty ended in another state."}, "notes": ["The moments are spins alone, and a site's is that within a sphere whose radius is about 0.4 of its atom's shortest bond.", "The values with spin–orbit coupling rest on a further run, with no atom moved and the spins started along c. All the others leave it out.", "Plain r²SCAN's moments in the antiferromagnetic metals that we tested were about right where the measured ones are large, but 1 to 2 μB too high where those are about 2 μB or less. Plain r²SCAN also gives moments, small or large, to many metals that have no magnetic order.", "Without a U, r²SCAN can turn an insulating oxide or halide with moments into a metal."], "caution": "Some of these results are doubtful; see the notes after them.", "structure": {"cell": {"a": 5.148, "c": 4.744}, "sites": [["Tl", "1a", 0, 0, 0], ["Ni", "1d", "1/3", "2/3", 0.5], ["I", "1f", "2/3", "1/3", 0.5], ["O", "6l", 0.3731, 0.0176, 0.7233]], "relaxed_in": "r²SCAN", "starting_structure": "a calculated one from the Alexandria database"}, "values": {"magnetic_order": "antiferromagnetic", "kind_of_order_is_decided_in_this_method": false, "net_moment_μB_per_formula_unit": 0.0, "site_moments_μB": {"Ni": [1.62, -1.62], "O": [0.04, -0.04]}, "with_spin_orbit": {"sizes_of_spin_moments_μB": {"Ni": 1.62}}, "without_it_on_the_same_k_points": {"sizes_of_spin_moments_μB": {"Ni": 1.62}}, "list_of_orders": [{"order": "the ground state's order (spins opposed in none of the Ni–Ni pairs at 4.74 Å and 2/3 at 5.15 Å)", "energy_meV_per_magnetic_atom": -3.1}, {"order": "spins opposed in half of the Ni–Ni pairs at 4.74 Å and 2/3 at 5.15 Å", "energy_meV_per_magnetic_atom": -1.5}, {"order": "spins opposed in all of the Ni–Ni pairs at 4.74 Å and 2/3 at 5.15 Å", "energy_meV_per_magnetic_atom": -1.5}, {"order": "spins opposed in all of the Ni–Ni pairs at 4.74 Å and none at 5.15 Å", "energy_meV_per_magnetic_atom": -0.9}, {"order": "parallel spins", "energy_meV_per_magnetic_atom": 0}]}, "ground_state": {"method": "r²SCAN", "program": "our DFT code", "energy_above_hull_meV_per_atom": 0}, "repeats": [{"of": "relaxation and ground state", "report": ["VASP relaxed TlNiIO₆ again in r²SCAN, from our DFT code's structure but with its own starting spins, with VASP's own PAW files and energies of the elements. Our DFT code's values are in brackets.", "It has space group P312, with a = 5.144 Å (5.148 Å), c = 4.741 Å (4.744 Å), and no atom shifted by more than 0.006 Å within the cell.", "Formation energy: −0.691 eV per atom (−0.662).", "Volume: 12.07 Å³ per atom (12.10).", "Gap: 0.00 eV (0.00).", "Net moment: 1.99 μB per formula unit (0.00).", "Largest site moment: 1.62 μB (1.62).", "Magnetism: undecided, since the lowest states are too close to rank with confidence. One has opposed spins and no net moment, and the results here are for another, which is ferromagnetic, with a net moment of 1.99 μB per formula unit (μ₀M = 0.214 T). The moments within atomic spheres, whose radii are about 0.4 of each atom's shortest bond and so grow with it, are Ni 1.62, O 0.05 μB.", "No state is clearly lower than this one, of those found from six collinear starts. On the structure relaxed from parallel spins, rougher runs with fewer k-points give the states these energies in meV per Ni, by the share of Ni–Ni pairs that are opposed: all at 4.74 Å and none at 5.14 Å, −2.6; none at 4.74 Å and 2/3 at 5.14 Å, −1.1; parallel, 0; half at 4.74 Å and 2/3 at 5.14 Å, +0.2. With the full k-points, and relaxed only where that promised a gain, the best other state lies 0.3 meV per Ni lower. That is within these runs' error, and here parallel spins are shown. The list leaves out further states, from +0.6 up."], "run_times": {"this_calculation": ["VASP, r²SCAN single point, 6 runs (light settings): from 66 s (9 atoms, 4×4×4 k-mesh, spin-polarised) to 9.4 min (18 atoms, 144 k-points, spin-polarised) on 4 vCPUs (AMD EPYC), summing to 22 min.", "VASP, r²SCAN single point, 6 runs (spin-polarised): from 3.5 min (9 atoms, 576 k-points) to 44 min (36 atoms, 96 k-points, light settings) on 16 vCPUs (AMD EPYC), summing to 77 min.", "The learned potential PET-OMat, finite-difference Hessian to precondition DFT's relaxation (9 atoms): 9 s on 4 vCPUs (AMD EPYC).", "VASP, r²SCAN relaxation (9 atoms, 252 k-points, spin-polarised, 2 steps): 4.0 min on 16 vCPUs (AMD EPYC).", "VASP, r²SCAN single point with band energies (9 atoms, 640 k-points, bands at 562 k-points, spin-polarised): 20 min on 16 vCPUs (Intel Xeon).", "Together these used 28 vCPU-hours."]}}], "notes_on_the_results": {"notes": ["By their coarse meshes of k-points, the list's energies can be several meV off.", "The magnetic order is undecided, since the lowest states are too close to rank with confidence. One of them has a net moment of 2.0 μB per formula unit, and the values are for another. Spins are parallel out to 4.74 Å, and opposed in 2/3 of the Ni–Ni pairs at 5.15 Å and in 2/3 at 7.00 Å. The spins form alternating (100) layers, 4.5 Å apart.", "This is the lowest state found from six collinear starts. The list's distances and energies, per Ni, are from rougher runs with fewer k-points, on the structure relaxed from parallel spins. With the full k-points, and relaxed only where that promised a gain, this state lies 2.3 meV per Ni below parallel spins. Relaxing this order promised next to no gain, so its structure is the one to which the parallel start relaxed. The list leaves out the state without moments, which lies at +1313."]}}